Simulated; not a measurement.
{"material": "amorphous Ta₀.₈La₀.₂O₂.₃ on InAs", "family": "amorphous insulators on silicon, germanium and other cubic channels", "design": {"channel": "InAs", "host": "Ta", "guest": "La", "share": 0.2, "nitrogen": 0}, "what": "one periodic stack of amorphous Ta₀.₈La₀.₂O₂.₃ and InAs(001), with two interfaces", "formula": "In48La9Ta35As40O113", "method": "A stack is periodic, with two abrupt interfaces on InAs(001), and has no native oxide, interlayer, hydrogen or fixed charge. Both of the channel's faces end in In. The insulator has just enough extra anions to take the electrons of the faces' cut bonds. The insulator was melted and quenched between the faces by the learned potential PET-MAD, with every mass set to 25 u, under restraints that keep the channel whole, its back bonds free of anions, the anions apart and the film unpolarised. Then r²SCAN relaxed it for up to about eight steps at one k-point, with the channel's inner planes held, and lined up the two sides by the potentials at their atoms. The insulator's edges are medians over 6 cells of the glass alone, which PET-MAD quenched and r²SCAN relaxed. They are from PBE0 with 1/ε∞ of exact exchange, in one snapshot of PET-MAD's zero-point and 300 K vibrations. The channel's edges are HSE06's at r²SCAN's lattice, with the valence edge raised as spin–orbit coupling raises r²SCAN's. The code is our DFT code, but for the channel's lattice and spin–orbit shift and the glass's ε∞, which are VASP's.", "check_against_measurements": {"summary": "This method failed its check, against internal photoemission from one group on 12 channels and photoemission from seven groups on silicon. Between channels, a change in the insulator's conduction edge over the channel's valence edge was 0.68 eV off (root mean square), where 0.5 was allowed and predicting no change gives 0.70. A change of insulator was 0.69 eV off for electrons, against 0.64, and 0.87 for holes, against 0.92. Without silica, both were about twice as far off as predicting no change. Against internal photoemission, the conduction edges of insulators other than silica lay 0.5 eV too low on silicon, on average, and 0.5 eV too high on germanium. Barriers for holes were 0.7 eV too high on average, and Al₂O₃'s and HfO₂'s on silicon 0.9 to 2.3 eV too high. Nine of the alloy channels weren't compared, SiGe among them. The channel's gap, which the barrier for electrons subtracts, is unchecked, as are the density, the permittivity and the bonds.", "properties": {}}, "caveats": ["The potential feels no long-range field, and it sets where the ions near the interface end up, and so the interface's dipole. Melting eight pairs again in r²SCAN moved their mean barriers by up to 0.7 eV, and the standard errors leave that out.", "A stack has a gap if r²SCAN gives it over 0.3 eV at its one k-point. The others are averaged in, and the mean is unsound if they are the majority.", "By our own rule, a cell is partly crystallised if its cations' strongest Bragg peak is over half a perfect crystal's. Glassy ones have 0.15 to 0.4 of it, and some lie between.", "The hybrid's gaps of these glasses can miss those of real films by about 2 eV either way. Silica's is 9.9 eV against a measured 8.9 (Afanas'ev and Stesmans, 2000)."], "this_stack": {"electron_barrier_ev": 2.891, "hole_barrier_ev": 2.563, "r2scan_gap_at_one_k_point_ev": 1.289}, "mean_of_all_stacks": {"electron_barrier_ev": 2.862, "hole_barrier_ev": 2.591, "percent_with_a_gap": 100.0}, "partly_crystallised": false, "strongest_bragg_peak_of_the_cations": 0.171, "mean_atom_of_the_channel_faces": {"bonds_to_insulator_anions": 2.438, "bonds_to_insulator_cations": 0.0, "bonds_along_the_face": 0.0, "share_with_under_four_bonds": 0.0}, "largest_force_left_ev_angstrom": 0.08, "quench_ps": 14.1, "structure_from_learned_potential": {"lattice_angstrom": [[12.219, 0.0, 0.0], [0.0, 12.219, 0.0], [0.0, 0.0, 33.58]], "sites_fractional": [["In", 0.9641, 0.9829, 0.4506], ["In", 0.2655, 0.2657, 0.4455], ["In", 0.0406, 0.5401, 0.4648], ["In", 0.2409, 0.7417, 0.4395], ["In", 0.4428, 0.9514, 0.4588], ["In", 0.7324, 0.2263, 0.4603], ["In", 0.4945, 0.4781, 0.4365], ["In", 0.7388, 0.7461, 0.4616], ["As", 0.1144, 0.3846, 0.4123], ["As", 0.3787, 0.1159, 0.4087], ["As", 0.1115, 0.8817, 0.4065], ["As", 0.3738, 0.6202, 0.3994], ["As", 0.6422, 0.3617, 0.4045], ["As", 0.8625, 0.1269, 0.4071], ["As", 0.6106, 0.8699, 0.4152], ["As", 0.8764, 0.6246, 0.4174], ["In", 0.9969, 0.2504, 0.3645], ["In", 0.2487, 0.0032, 0.3627], ["In", 0.9901, 0.7443, 0.3643], ["In", 0.2405, 0.4915, 0.3614], ["In", 0.5006, 0.2456, 0.3627], ["In", 0.7402, 0.9935, 0.3647], ["In", 0.5038, 0.753, 0.362], ["In", 0.7577, 0.5047, 0.3645], ["As", 0.125, 0.125, 0.3184], ["As", 0.375, 0.375, 0.3184], ["As", 0.125, 0.625, 0.3184], ["As", 0.375, 0.875, 0.3184], ["As", 0.625, 0.125, 0.3184], ["As", 0.875, 0.375, 0.3184], ["As", 0.625, 0.625, 0.3184], ["As", 0.875, 0.875, 0.3184], ["In", 0.0, 0.0, 0.2729], ["In", 0.25, 0.25, 0.2729], ["In", 0.0, 0.5, 0.2729], ["In", 0.25, 0.75, 0.2729], ["In", 0.5, 0.0, 0.2729], ["In", 0.75, 0.25, 0.2729], ["In", 0.5, 0.5, 0.2729], ["In", 0.75, 0.75, 0.2729], ["As", 0.125, 0.375, 0.2274], ["As", 0.375, 0.125, 0.2274], ["As", 0.125, 0.875, 0.2274], ["As", 0.375, 0.625, 0.2274], ["As", 0.625, 0.375, 0.2274], ["As", 0.875, 0.125, 0.2274], ["As", 0.625, 0.875, 0.2274], ["As", 0.875, 0.625, 0.2274], ["In", 0.0, 0.25, 0.1819], ["In", 0.25, 0.0, 0.1819], ["In", 0.0, 0.75, 0.1819], ["In", 0.25, 0.5, 0.1819], ["In", 0.5, 0.25, 0.1819], ["In", 0.75, 0.0, 0.1819], ["In", 0.5, 0.75, 0.1819], ["In", 0.75, 0.5, 0.1819], ["As", 0.125, 0.125, 0.1365], ["As", 0.375, 0.375, 0.1365], ["As", 0.125, 0.625, 0.1365], ["As", 0.375, 0.875, 0.1365], ["As", 0.625, 0.125, 0.1365], ["As", 0.875, 0.375, 0.1365], ["As", 0.625, 0.625, 0.1365], ["As", 0.875, 0.875, 0.1365], ["In", 0.0062, 0.9927, 0.089], ["In", 0.2423, 0.2553, 0.092], ["In", 0.9993, 0.5004, 0.0914], ["In", 0.2512, 0.7521, 0.0896], ["In", 0.5006, 0.9987, 0.0909], ["In", 0.7541, 0.2489, 0.0905], ["In", 0.5047, 0.4989, 0.0924], ["In", 0.7419, 0.7617, 0.0905], ["As", 0.1237, 0.3779, 0.0426], ["As", 0.3754, 0.1344, 0.0499], ["As", 0.1304, 0.8714, 0.0402], ["As", 0.3807, 0.6209, 0.0471], ["As", 0.6514, 0.4002, 0.0484], ["As", 0.8722, 0.1151, 0.0439], ["As", 0.6154, 0.8769, 0.0391], ["As", 0.8794, 0.639, 0.0493], ["In", 0.9815, 0.2594, 0.0028], ["In", 0.2689, 0.0027, 0.0026], ["In", 0.0293, 0.7006, 0.9982], ["In", 0.2689, 0.4911, 0.9995], ["In", 0.5083, 0.2738, 0.0171], ["In", 0.7198, 0.0281, 0.9956], ["In", 0.5098, 0.7196, 0.9964], ["In", 0.7584, 0.5425, 0.9955], ["O", 0.3132, 0.5693, 0.8525], ["Ta", 0.841, 0.4128, 0.5332], ["O", 0.0787, 0.5404, 0.7082], ["O", 0.5259, 0.1089, 0.7119], ["Ta", 0.6947, 0.8354, 0.6615], ["La", 0.198, 0.8586, 0.8317], ["O", 0.58, 0.2572, 0.4875], ["O", 0.1873, 0.6693, 0.6056], ["O", 0.89, 0.3658, 0.8965], ["O", 0.9794, 0.1961, 0.7163], ["O", 0.4275, 0.399, 0.9858], ["Ta", 0.7739, 0.7221, 0.7594], ["O", 0.9382, 0.7024, 0.7347], ["O", 0.1696, 0.4807, 0.7801], ["O", 0.5523, 0.1669, 0.8716], ["Ta", 0.2075, 0.2601, 0.5425], ["O", 0.7608, 0.495, 0.931], ["La", 0.2355, 0.6511, 0.916], ["Ta", 0.3917, 0.4396, 0.5239], ["Ta", 0.4345, 0.3941, 0.9264], ["O", 0.7133, 0.0776, 0.492], ["La", 0.6673, 0.4946, 0.6884], ["O", 0.9885, 0.7964, 0.9476], ["O", 0.5692, 0.8167, 0.9028], ["Ta", 0.1447, 0.9913, 0.5949], ["O", 0.8637, 0.8402, 0.649], ["Ta", 0.111, 0.1287, 0.9165], ["O", 0.1479, 0.8991, 0.5536], ["O", 0.0834, 0.4992, 0.9005], ["O", 0.8951, 0.1424, 0.638], ["Ta", 0.4113, 0.8729, 0.9178], ["Ta", 0.2178, 0.1382, 0.829], ["O", 0.2291, 0.6736, 0.7486], ["O", 0.5009, 0.5723, 0.6998], ["O", 0.4154, 0.7292, 0.943], ["O", 0.7825, 0.8148, 0.8925], ["Ta", 0.9837, 0.6966, 0.8336], ["Ta", 0.507, 0.1807, 0.5263], ["O", 0.694, 0.6878, 0.6677], ["O", 0.56, 0.1818, 0.7954], ["O", 0.6054, 0.3411, 0.932], ["O", 0.4397, 0.7782, 0.7414], ["O", 0.8443, 0.8785, 0.4801], ["O", 0.3663, 0.1278, 0.8253], ["Ta", 0.4749, 0.9656, 0.7268], ["O", 0.7255, 0.4505, 0.4985], ["O", 0.7362, 0.1864, 0.9154], ["O", 0.2367, 0.3139, 0.6007], ["O", 0.0337, 0.3524, 0.6466], ["Ta", 0.5096, 0.3174, 0.7807], ["O", 0.158, 0.2341, 0.8745], ["Ta", 0.3807, 0.6307, 0.7244], ["O", 0.9328, 0.0622, 0.5055], ["O", 0.2487, 0.8946, 0.6252], ["O", 0.4382, 0.1425, 0.6427], ["O", 0.3816, 0.372, 0.8725], ["O", 0.1893, 0.1107, 0.6534], ["O", 0.833, 0.3294, 0.9799], ["Ta", 0.4495, 0.5066, 0.841], ["Ta", 0.5734, 0.176, 0.9272], ["O", 0.9606, 0.4923, 0.5168], ["O", 0.382, 0.8082, 0.8227], ["O", 0.6442, 0.6492, 0.9689], ["O", 0.9781, 0.854, 0.8624], ["Ta", 0.9316, 0.2622, 0.6704], ["O", 0.7362, 0.5837, 0.7449], ["O", 0.9992, 0.5662, 0.8041], ["Ta", 0.783, 0.9716, 0.5221], ["O", 0.8611, 0.274, 0.5005], ["O", 0.3895, 0.9449, 0.9646], ["O", 0.7903, 0.9664, 0.9393], ["O", 0.8054, 0.0862, 0.568], ["O", 0.2472, 0.1125, 0.5777], ["O", 0.443, 0.7994, 0.5541], ["O", 0.0331, 0.9406, 0.6326], ["O", 0.5064, 0.5324, 0.4953], ["O", 0.6577, 0.9875, 0.8478], ["O", 0.4434, 0.9717, 0.872], ["Ta", 0.9373, 0.512, 0.9129], ["La", 0.1841, 0.4457, 0.6599], ["Ta", 0.949, 0.8242, 0.6983], ["O", 0.2084, 0.0859, 0.9536], ["Ta", 0.5862, 0.7733, 0.5601], ["O", 0.1703, 0.0382, 0.7907], ["O", 0.373, 0.389, 0.4671], ["O", 0.0811, 0.7572, 0.6777], ["O", 0.5743, 0.3144, 0.6568], ["La", 0.6661, 0.6412, 0.8982], ["O", 0.2106, 0.1811, 0.4951], ["O", 0.3752, 0.3992, 0.7987], ["O", 0.8452, 0.2947, 0.5741], ["O", 0.5842, 0.0155, 0.9329], ["O", 0.1166, 0.6967, 0.8636], ["O", 0.9393, 0.5639, 0.9648], ["O", 0.0532, 0.2655, 0.5473], ["Ta", 0.6255, 0.5287, 0.538], ["Ta", 0.2965, 0.19, 0.6284], ["O", 0.7882, 0.8374, 0.7182], ["O", 0.5792, 0.6254, 0.5792], ["O", 0.2744, 0.8389, 0.8986], ["O", 0.3089, 0.4833, 0.7189], ["O", 0.3355, 0.8328, 0.4783], ["O", 0.332, 0.9847, 0.7169], ["O", 0.3003, 0.4721, 0.9357], ["O", 0.5027, 0.9692, 0.7828], ["Ta", 0.9257, 0.1778, 0.5447], ["O", 0.171, 0.6277, 0.9797], ["Ta", 0.4915, 0.7402, 0.7959], ["O", 0.4298, 0.233, 0.9346], ["O", 0.6393, 0.7778, 0.7805], ["O", 0.5434, 0.6434, 0.84], ["Ta", 0.2084, 0.7601, 0.6471], ["O", 0.995, 0.0245, 0.9164], ["O", 0.1563, 0.6534, 0.4828], ["O", 0.1718, 0.3055, 0.7146], ["O", 0.0675, 0.7611, 0.7913], ["O", 0.663, 0.6818, 0.514], ["O", 0.1757, 0.0329, 0.8691], ["O", 0.4341, 0.5982, 0.7806], ["O", 0.3203, 0.6902, 0.6742], ["O", 0.0366, 0.2336, 0.9459], ["O", 0.3393, 0.3057, 0.6669], ["O", 0.3823, 0.2695, 0.5405], ["La", 0.1881, 0.4197, 0.8498], ["O", 0.7975, 0.3339, 0.6723], ["Ta", 0.4742, 0.246, 0.6894], ["Ta", 0.8863, 0.9823, 0.6134], ["O", 0.3848, 0.2653, 0.7427], ["O", 0.7446, 0.9971, 0.6394], ["Ta", 0.0911, 0.6114, 0.756], ["O", 0.6548, 0.8902, 0.5289], ["O", 0.8877, 0.6199, 0.8781], ["O", 0.4598, 0.0475, 0.508], ["Ta", 0.2543, 0.368, 0.7536], ["La", 0.1359, 0.0914, 0.7231], ["O", 0.589, 0.1618, 0.5707], ["Ta", 0.6741, 0.9283, 0.8983], ["O", 0.5119, 0.512, 0.8971], ["O", 0.5716, 0.346, 0.7309], ["O", 0.6307, 0.8298, 0.6094], ["O", 0.614, 0.1645, 0.9852], ["O", 0.2285, 0.3992, 0.523], ["O", 0.342, 0.5642, 0.5468], ["O", 0.5269, 0.4168, 0.5552], ["O", 0.5717, 0.8914, 0.69], ["O", 0.0131, 0.075, 0.5793], ["O", 0.1913, 0.2676, 0.7968], ["O", 0.0061, 0.9458, 0.7199], ["La", 0.2637, 0.7379, 0.5384], ["Ta", 0.923, 0.8874, 0.9124], ["O", 0.8621, 0.8954, 0.5684], ["Ta", 0.7702, 0.3307, 0.9305], ["O", 0.755, 0.4942, 0.5704], ["Ta", 0.5138, 0.0595, 0.8325], ["La", 0.7008, 0.1936, 0.6219], ["O", 0.8402, 0.7326, 0.809], ["O", 0.5726, 0.4171, 0.8168]]}, "structure_after_r2scan": {"lattice_angstrom": [[12.219, 0.0, 0.0], [0.0, 12.219, 0.0], [0.0, 0.0, 33.58]], "sites_fractional": [["In", 0.9661, 0.9848, 0.4518], ["In", 0.2721, 0.2596, 0.4462], ["In", 0.0471, 0.5358, 0.4644], ["In", 0.2404, 0.7431, 0.439], ["In", 0.4454, 0.9456, 0.4594], ["In", 0.7412, 0.2405, 0.4656], ["In", 0.4982, 0.4779, 0.4344], ["In", 0.7432, 0.7473, 0.4618], ["As", 0.1183, 0.3787, 0.4133], ["As", 0.3866, 0.1128, 0.4088], ["As", 0.1118, 0.8849, 0.4067], ["As", 0.3739, 0.6203, 0.3997], ["As", 0.6488, 0.3621, 0.4042], ["As", 0.8604, 0.1301, 0.4102], ["As", 0.6133, 0.8676, 0.4152], ["As", 0.8812, 0.6236, 0.4181], ["In", 0.9959, 0.2493, 0.3654], ["In", 0.2516, 0.0053, 0.3631], ["In", 0.9913, 0.7453, 0.3648], ["In", 0.2402, 0.4904, 0.3621], ["In", 0.5039, 0.2479, 0.3631], ["In", 0.7414, 0.9952, 0.3659], ["In", 0.5041, 0.7531, 0.3622], ["In", 0.7593, 0.5071, 0.3644], ["As", 0.125, 0.125, 0.3184], ["As", 0.375, 0.375, 0.3184], ["As", 0.125, 0.625, 0.3184], ["As", 0.375, 0.875, 0.3184], ["As", 0.625, 0.125, 0.3184], ["As", 0.875, 0.375, 0.3184], ["As", 0.625, 0.625, 0.3184], ["As", 0.875, 0.875, 0.3184], ["In", 0.0, 0.0, 0.2729], ["In", 0.25, 0.25, 0.2729], ["In", 0.0, 0.5, 0.2729], ["In", 0.25, 0.75, 0.2729], ["In", 0.5, 0.0, 0.2729], ["In", 0.75, 0.25, 0.2729], ["In", 0.5, 0.5, 0.2729], ["In", 0.75, 0.75, 0.2729], ["As", 0.125, 0.375, 0.2274], ["As", 0.375, 0.125, 0.2274], ["As", 0.125, 0.875, 0.2274], ["As", 0.375, 0.625, 0.2274], ["As", 0.625, 0.375, 0.2274], ["As", 0.875, 0.125, 0.2274], ["As", 0.625, 0.875, 0.2274], ["As", 0.875, 0.625, 0.2274], ["In", 0.0, 0.25, 0.1819], ["In", 0.25, 0.0, 0.1819], ["In", 0.0, 0.75, 0.1819], ["In", 0.25, 0.5, 0.1819], ["In", 0.5, 0.25, 0.1819], ["In", 0.75, 0.0, 0.1819], ["In", 0.5, 0.75, 0.1819], ["In", 0.75, 0.5, 0.1819], ["As", 0.125, 0.125, 0.1365], ["As", 0.375, 0.375, 0.1365], ["As", 0.125, 0.625, 0.1365], ["As", 0.375, 0.875, 0.1365], ["As", 0.625, 0.125, 0.1365], ["As", 0.875, 0.375, 0.1365], ["As", 0.625, 0.625, 0.1365], ["As", 0.875, 0.875, 0.1365], ["In", 0.0059, 0.9918, 0.0888], ["In", 0.2435, 0.2535, 0.0921], ["In", 0.0021, 0.4978, 0.0914], ["In", 0.2497, 0.7524, 0.0898], ["In", 0.5017, 0.9972, 0.0905], ["In", 0.7561, 0.2448, 0.0904], ["In", 0.5045, 0.4985, 0.0928], ["In", 0.7428, 0.7603, 0.0905], ["As", 0.1234, 0.3733, 0.0423], ["As", 0.3752, 0.1328, 0.0497], ["As", 0.125, 0.8653, 0.04], ["As", 0.3769, 0.6177, 0.0487], ["As", 0.6519, 0.3969, 0.0503], ["As", 0.8673, 0.1072, 0.0432], ["As", 0.6147, 0.8705, 0.0398], ["As", 0.8782, 0.6331, 0.0506], ["In", 0.9792, 0.2523, 0.0038], ["In", 0.2682, 0.9951, 0.0051], ["In", 0.0221, 0.6911, 0.9975], ["In", 0.2681, 0.4881, 0.9996], ["In", 0.505, 0.2767, 0.0177], ["In", 0.7118, 0.021, 0.9942], ["In", 0.5173, 0.7032, 0.999], ["In", 0.7664, 0.5241, 0.997], ["O", 0.3174, 0.562, 0.8553], ["Ta", 0.8626, 0.4059, 0.5363], ["O", 0.0853, 0.5153, 0.7119], ["O", 0.5409, 0.0929, 0.7181], ["Ta", 0.7009, 0.8184, 0.6619], ["La", 0.1969, 0.8465, 0.8322], ["O", 0.5798, 0.2574, 0.4846], ["O", 0.205, 0.6579, 0.6025], ["O", 0.8913, 0.3557, 0.8964], ["O", 0.9857, 0.179, 0.7179], ["O", 0.4314, 0.4097, 0.9871], ["Ta", 0.7816, 0.7073, 0.7575], ["O", 0.948, 0.6874, 0.7335], ["O", 0.1747, 0.4631, 0.7851], ["O", 0.536, 0.1456, 0.8776], ["Ta", 0.2367, 0.232, 0.5428], ["O", 0.7635, 0.4856, 0.9305], ["La", 0.2312, 0.6447, 0.9172], ["Ta", 0.4079, 0.4205, 0.5222], ["Ta", 0.4384, 0.3939, 0.9278], ["O", 0.6998, 0.0907, 0.5044], ["La", 0.6765, 0.4768, 0.6907], ["O", 0.9771, 0.7827, 0.9464], ["O", 0.5789, 0.7976, 0.9217], ["Ta", 0.1545, 0.9761, 0.6006], ["O", 0.8674, 0.8216, 0.6469], ["Ta", 0.105, 0.114, 0.9186], ["O", 0.1617, 0.8798, 0.5607], ["O", 0.0842, 0.491, 0.9015], ["O", 0.8995, 0.1249, 0.6409], ["Ta", 0.4179, 0.8519, 0.9238], ["Ta", 0.2246, 0.1173, 0.8335], ["O", 0.2333, 0.6541, 0.751], ["O", 0.509, 0.5554, 0.7052], ["O", 0.4062, 0.7122, 0.9491], ["O", 0.7717, 0.8097, 0.8899], ["Ta", 0.9828, 0.6871, 0.834], ["Ta", 0.5394, 0.1594, 0.5244], ["O", 0.6977, 0.6715, 0.6695], ["O", 0.5624, 0.1689, 0.8021], ["O", 0.6075, 0.337, 0.9322], ["O", 0.4416, 0.7675, 0.7413], ["O", 0.8406, 0.8859, 0.479], ["O", 0.3684, 0.0721, 0.8327], ["Ta", 0.4847, 0.9474, 0.729], ["O", 0.7424, 0.4259, 0.4999], ["O", 0.7335, 0.1784, 0.9173], ["O", 0.2687, 0.2923, 0.6021], ["O", 0.0474, 0.3285, 0.6491], ["Ta", 0.5221, 0.3109, 0.7866], ["O", 0.166, 0.2163, 0.8784], ["Ta", 0.3864, 0.6156, 0.7271], ["O", 0.9324, 0.0543, 0.5083], ["O", 0.2534, 0.8808, 0.6336], ["O", 0.4588, 0.1247, 0.6482], ["O", 0.3915, 0.3647, 0.8739], ["O", 0.2013, 0.0941, 0.6544], ["O", 0.8316, 0.3274, 0.9813], ["Ta", 0.4553, 0.5095, 0.8418], ["Ta", 0.5726, 0.1718, 0.9311], ["O", 0.9789, 0.4868, 0.5181], ["O", 0.3786, 0.8059, 0.8213], ["O", 0.6487, 0.6289, 0.9727], ["O", 0.9718, 0.8434, 0.8613], ["Ta", 0.9387, 0.2451, 0.6723], ["O", 0.7499, 0.5655, 0.7457], ["O", 0.0002, 0.5538, 0.8059], ["Ta", 0.787, 0.9717, 0.525], ["O", 0.8801, 0.2642, 0.505], ["O", 0.3892, 0.9343, 0.9678], ["O", 0.7838, 0.9521, 0.9396], ["O", 0.8159, 0.0818, 0.5723], ["O", 0.2637, 0.0891, 0.5806], ["O", 0.4529, 0.7873, 0.5531], ["O", 0.0357, 0.9257, 0.6373], ["O", 0.525, 0.5163, 0.4937], ["O", 0.6736, 0.9888, 0.8497], ["O", 0.4944, 0.9311, 0.8778], ["Ta", 0.9375, 0.5017, 0.9131], ["La", 0.1966, 0.4208, 0.6647], ["Ta", 0.9597, 0.8055, 0.6956], ["O", 0.2007, 0.0717, 0.9563], ["Ta", 0.596, 0.7614, 0.5593], ["O", 0.1682, 0.031, 0.7928], ["O", 0.3791, 0.3857, 0.4651], ["O", 0.083, 0.7265, 0.6729], ["O", 0.5807, 0.3027, 0.6636], ["La", 0.6716, 0.635, 0.9007], ["O", 0.2278, 0.1611, 0.494], ["O", 0.3894, 0.3985, 0.8007], ["O", 0.8798, 0.2945, 0.5781], ["O", 0.5907, 0.0132, 0.9407], ["O", 0.1143, 0.6916, 0.8656], ["O", 0.939, 0.5493, 0.9659], ["O", 0.0814, 0.2339, 0.55], ["Ta", 0.6398, 0.5162, 0.5364], ["Ta", 0.3171, 0.168, 0.6308], ["O", 0.7991, 0.8233, 0.7163], ["O", 0.5894, 0.6131, 0.5771], ["O", 0.2875, 0.8284, 0.8979], ["O", 0.318, 0.4657, 0.7231], ["O", 0.3376, 0.8284, 0.4782], ["O", 0.3431, 0.9769, 0.7204], ["O", 0.2963, 0.4617, 0.9351], ["O", 0.5173, 0.9431, 0.7855], ["Ta", 0.9419, 0.1694, 0.5496], ["O", 0.1679, 0.6229, 0.9811], ["Ta", 0.4957, 0.743, 0.7968], ["O", 0.4318, 0.2352, 0.9411], ["O", 0.645, 0.7606, 0.7765], ["O", 0.5439, 0.6509, 0.843], ["Ta", 0.2172, 0.7374, 0.6471], ["O", 0.9867, 0.0119, 0.9183], ["O", 0.1604, 0.6503, 0.4821], ["O", 0.1813, 0.2859, 0.7215], ["O", 0.0713, 0.7454, 0.792], ["O", 0.6751, 0.6714, 0.5131], ["O", 0.1646, 0.016, 0.8716], ["O", 0.4403, 0.5962, 0.7845], ["O", 0.3227, 0.6608, 0.676], ["O", 0.0308, 0.2225, 0.9468], ["O", 0.3462, 0.2775, 0.6731], ["O", 0.4066, 0.2465, 0.537], ["La", 0.2007, 0.4022, 0.8562], ["O", 0.8051, 0.3174, 0.6748], ["Ta", 0.4842, 0.229, 0.6965], ["Ta", 0.8919, 0.9683, 0.6153], ["O", 0.399, 0.2537, 0.7488], ["O", 0.7497, 0.9814, 0.642], ["Ta", 0.0951, 0.5923, 0.7586], ["O", 0.6637, 0.8803, 0.5279], ["O", 0.8887, 0.6121, 0.8792], ["O", 0.473, 0.0307, 0.5103], ["Ta", 0.2642, 0.3541, 0.7592], ["La", 0.1428, 0.0727, 0.7239], ["O", 0.5985, 0.1613, 0.5748], ["Ta", 0.6611, 0.9194, 0.9008], ["O", 0.5134, 0.5129, 0.8989], ["O", 0.5871, 0.331, 0.7375], ["O", 0.6389, 0.8147, 0.6094], ["O", 0.613, 0.1658, 0.9891], ["O", 0.2477, 0.3739, 0.5248], ["O", 0.356, 0.5476, 0.5422], ["O", 0.5418, 0.407, 0.5552], ["O", 0.5777, 0.8782, 0.6901], ["O", 0.0208, 0.0545, 0.5827], ["O", 0.2195, 0.2546, 0.8044], ["O", 0.0225, 0.9203, 0.72], ["La", 0.2747, 0.7222, 0.5373], ["Ta", 0.9141, 0.8763, 0.9112], ["O", 0.8609, 0.8881, 0.5684], ["Ta", 0.7718, 0.3226, 0.9309], ["O", 0.7719, 0.4922, 0.5696], ["Ta", 0.5289, 0.0418, 0.8345], ["La", 0.6962, 0.1682, 0.6294], ["O", 0.843, 0.7216, 0.8076], ["O", 0.5827, 0.4126, 0.8224]]}, "definitions": "The barrier for holes is the channel's valence edge less the insulator's, and that for electrons is the insulator's conduction edge less the channel's. By our own rule, the glass's valence edge passes over one filled level for every 20 anions, which in oxides usually puts it 0.2 to 0.7 eV under the highest, and with nitrogen can put it further. Its conduction edge passes over up to as many empty levels that are spread over fewer than ten atoms.", "run_times": ["r²SCAN and HSE06 on the channel's crystal in our DFT code (8 atoms): 52 s on 16 vCPUs (AMD EPYC).", "melt, quench and vibrations of the glass with PET-MAD, 6 runs (99 atoms): 1,501 to 2,446 s each on 4 vCPUs (AMD EPYC).", "r²SCAN relaxation of the glass in our DFT code, 6 runs (99 atoms): 170 to 598 s each on 16 vCPUs (AMD EPYC, Intel Xeon).", "levels of the glass in our DFT code, once with HSE06 and twice with dielectric-dependent PBE0, 6 runs (99 atoms): 294 to 474 s each on 16 vCPUs (AMD EPYC, Intel Xeon).", "melt and quench of the insulator on the channel with PET-MAD, 10 runs (245 atoms): 553 to 1,244 s each on 16 vCPUs (AMD EPYC, Intel Xeon).", "r²SCAN relaxation of the stack in our DFT code, 10 runs (245 atoms): 449 to 1,393 s each on 16 vCPUs (AMD EPYC, Intel Xeon)."]}